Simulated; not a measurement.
{"material": "amorphous In₆₆Al₃₄ oxide", "nominal_atomic_percent": {"Al": 13.6, "In": 26.4, "O": 60.0}, "how_its_cells_were_made": "The learned potential PET-MAD-S 1.6 cooled 6 melts of about 100 atoms (starting temperature 3400 to 3700 K) at 74 to 81 K/ps, with its pressure corrected to DFT's, to 45% of their starting temperature, and then to 300 K in a few ps. VASP, in r²SCAN+rVV10 without spin, then relaxed each glass's atoms and volume at 0 K. Springs kept the hot anions from pairing. So fast a quench leaves more disorder than a real glass has, and the composition may really crystallise or unmix.", "cell": "Number 2 of 6. One cell's values scatter about the glass's.", "atoms_in_the_cell": {"Al": 13, "In": 27, "O": 60}, "structure": {"method": "A learned potential's quench, last relaxed in r²SCAN+rVV10 by our DFT code.", "cubic_cell_side_angstrom": 10.961, "positions_angstrom": {"Al": [[3.92, 8.79, 3.58], [10.01, 0.11, 5.74], [3.01, 5.15, 10.46], [7.36, 4.41, 3.43], [7.55, 3.1, 0.62], [9.12, 4.11, 9.09], [4.1, 3.79, 3.83], [9.83, 2.82, 6.85], [0.82, 8.33, 4.38], [3.01, 6.63, 4.89], [9.65, 9.8, 3.03], [6.39, 7.9, 9.37], [6.21, 0.48, 0.04]], "In": [[1.46, 7.57, 1.49], [9.71, 5.27, 1.19], [9.63, 7.5, 9.98], [4.15, 2.54, 0.11], [9.52, 0.51, 10.83], [1.07, 10.11, 9.58], [3.19, 7.54, 8.56], [4.21, 0.75, 8.16], [5.76, 4.47, 9.15], [7.75, 0.05, 7.98], [5.67, 9.31, 6.44], [1.28, 2.41, 9.17], [1.62, 2.41, 5.66], [6.89, 7.32, 4.04], [4.08, 0.73, 4.11], [2.22, 9.94, 6.53], [10.52, 5.44, 4.49], [4.15, 9.41, 0.48], [6.66, 2.47, 5.91], [1.68, 3.21, 2.1], [3.68, 4.64, 6.99], [4.73, 6.03, 1.98], [10.31, 8.42, 7.07], [1.57, 0.08, 1.75], [9.54, 2.15, 3.09], [7.65, 5.97, 6.91], [7.59, 8.76, 1.42]], "O": [[10.73, 4.27, 2.67], [4.73, 8.02, 9.99], [7.6, 3.69, 9.92], [6.51, 6.31, 8.64], [9.85, 5.29, 10.13], [6.05, 10.1, 1.15], [7.69, 7.91, 10.54], [10.02, 9.6, 9.57], [2.15, 6.64, 10.71], [3.31, 10.31, 2.77], [6.48, 7.11, 2.06], [3.93, 9.45, 7.61], [10.74, 3.65, 5.48], [2.08, 3.66, 10.7], [2.56, 8.59, 4.82], [8.26, 5.62, 4.41], [5.15, 2.42, 4.5], [7.63, 0.58, 9.96], [5.93, 0.61, 6.94], [9.13, 10.24, 1.43], [1.47, 6.71, 3.62], [3.09, 0.76, 5.97], [9.02, 10.02, 6.73], [0.4, 9.24, 2.89], [3.7, 5.46, 8.87], [1.31, 8.62, 8.08], [10.24, 2.79, 8.68], [4.69, 4.74, 0.14], [0.47, 1.56, 2.65], [0.57, 0.92, 10.71], [9.01, 2.22, 1.02], [6.13, 2.09, 0.81], [2.69, 2.52, 3.91], [10.35, 7.23, 1.04], [4.58, 2.69, 9.03], [10.64, 7.31, 5.32], [5.87, 4.21, 6.91], [3.25, 4.83, 4.99], [5.15, 9.79, 4.49], [9.47, 0.25, 4.09], [6.68, 9.24, 8.28], [4.62, 0.26, 10.24], [3.6, 7.92, 1.92], [3.04, 6.7, 6.66], [9.25, 7.0, 8.01], [0.36, 9.77, 5.56], [7.91, 2.89, 4.1], [8.44, 1.68, 6.67], [2.13, 0.56, 8.49], [2.13, 3.32, 7.45], [7.83, 4.48, 1.71], [10.96, 1.36, 6.47], [2.97, 1.63, 1.42], [8.77, 4.3, 7.36], [4.53, 7.14, 4.09], [1.98, 9.46, 0.38], [6.76, 7.58, 6.01], [5.65, 4.7, 3.43], [3.28, 4.51, 2.33], [8.43, 8.6, 3.37]]}}, "density": {"method": "The volume that VASP's r²SCAN+rVV10 gave after the learned potential's quench.", "known_error": "It was 4% from the measured density (root mean square) in 45 oxide glasses and dense films.", "g_per_cm3": 5.56}, "thermal_conductivity": {"method": "Calculated by the harmonic theory of Allen and Feldman, in r²SCAN+rVV10 without spin, by our plane-wave PAW DFT code. That relaxed the cell's atoms again at its volume, to 0.003 eV/Å, and found its force constants by perturbation theory, at 500 eV and Γ. They were interpolated to 4×4×4 wavevectors, with the long-ranged forces of the Born charges. A mode's diffusivity sums its couplings to the others by the heat flux, and we gave that sum's delta function a Gaussian's standard deviation of 1.2 meV, which is four spacings of the lower half of the modes. The modes have Bose–Einstein statistics, and the structure is frozen at every temperature. Anharmonicity, the long free paths of sound waves, any electrons' heat and a film's interfaces are left out.", "known_error": "It usually reads low, and it failed its check on films. For about 55 bulk oxide glasses at room temperature, it gave a median 0.8 of the measured value, and 0.65 to 1.1 for eight in ten. About a quarter of those were measured as diffusivities, which we multiplied by our own heat capacities. For 19 oxide and nitride films the median was 0.8 too, but that range was 0.5 to 1.6, and it predicted the changes between one laboratory's films no better than assuming none. In–Zn and In–Ga–Zn oxides read 0.45 to 0.75, and no oxide of Hf or Zr could be checked. Other temperatures are nearly unchecked, and the cold values can be much lower still, as Si₃N₄'s was at 100 K.", "at_300_k_w_per_m_k": 0.726, "along_x_y_and_z_at_300_k_w_per_m_k": [0.665, 0.785, 0.728], "by_temperature_w_per_m_k": {"100 K": 0.403, "150 K": 0.53, "200 K": 0.619, "250 K": 0.681, "300 K": 0.726, "400 K": 0.782, "500 K": 0.813, "600 K": 0.832}}, "dielectric_response": {"method": "Perturbation theory in r²SCAN+rVV10 by our DFT code, on a shifted 2×2×2 mesh, with the ions' part from the harmonic modes at Γ. One soft mode can dominate that part in a cell.", "known_error": "These weren't themselves checked against measurements. In 356 oxide cells both constants were a median 2% above those of a method in VASP, whose static constant erred by about 25% against measured oxides. That one was 1.6 to 1.8 times too high for five of nine films with much La or Zr, and only 0.4 to 0.6 of the four highest measured constants, those of Nb₂O₅, SrTa₂O₆, LaLuO₃ and a bismuth borate.", "electronic_dielectric_constant": 3.79, "static_dielectric_constant": 12.9, "mean_born_charges_e": {"Al": 2.74, "In": 3.18, "O": -2.02}}, "run_times": ["r²SCAN+rVV10 relaxation, perturbation theory with a field and Allen–Feldman sums in our DFT code (100 atoms): 639 s on 16 vCPUs (AMD EPYC)."]}